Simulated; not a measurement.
{"formula": "Ba12Ag5In", "space_group": "Immm", "property": "magnetic ground state among collinear orders", "method": {"name": "r²SCAN", "program": "dft", "known_error": "On metals with no moment on V to Ni or in an f shell in our tests, it told rightly whether a magnet has a net moment or is an antiferromagnet in 4 of 7, gave moments to 7 of 18 that have no magnetic order, and made weak magnets' moments several times too large. Its competing phases and elements may have used any of our builds. Put on one zero, their energies agreed within 0.13 meV per atom in nine of ten, but about one magnetic run in fifty ended in another state."}, "notes": ["The moments are spins alone, and a site's is that within a sphere whose radius is about 0.4 of its atom's shortest bond.", "A label such as Ba3 counts that element's sites, in the structure's order.", "r²SCAN can give a metal moments that are too large, or that the real one lacks, and can choose the wrong order."], "caution": "Some of these results are doubtful; see the notes after them.", "structure": {"cell": {"a": 11.105, "b": 11.713, "c": 12.134}, "sites": [["Ba", "8l", 0, 0.1787, 0.2417], ["Ba", "8m", 0.3097, 0, 0.3381], ["Ba", "8n", 0.2785, 0.1734, 0], ["Ag", "2a", 0, 0, 0], ["Ag", "4g", 0, 0.3302, 0], ["Ag", "4j", 0.5, 0, 0.1173], ["In", "2c", 0.5, 0.5, 0]], "relaxed_in": "r²SCAN", "starting_structure": "a calculated one from the Alexandria database"}, "values": {"magnetic_order": "ferromagnetic", "kind_of_order_is_decided_in_this_method": false, "net_moment_μB_per_formula_unit": 0.5, "magnetisation_T": 0.007, "site_moments_μB": {"Ba3": 0.03, "Ag1": 0.06, "Ag2": 0.06}, "spin_polarisation_at_fermi_level_percent": -11, "list_of_orders": [{"order": "parallel spins", "energy_meV_per_magnetic_atom": 0}, {"order": "no moments", "energy_meV_per_magnetic_atom": 43}]}, "ground_state": {"method": "r²SCAN", "program": "dft", "energy_above_hull_meV_per_atom": 13}, "notes_on_the_results": {"notes": ["By their coarse meshes of k-points, the list's energies can be several meV off.", "The polarisation is averaged over about 0.1 eV, and is negative since it favours the minority spin.", "The magnetic order is undecided, since no order with opposed spins was tried. The values are for parallel spins.", "This is the lowest state found from two collinear starts. The list's distances and energies, per magnetic atom, are from rougher runs with fewer k-points, on the structure relaxed from parallel spins. With the two compared states relaxed and with the full k-points, the best other state lies 34 meV per magnetic atom higher. The atoms that count as magnetic here are 3/5 of the Ag."]}}